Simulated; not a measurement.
{"formula": "Rb3TaPo2S2", "space_group": "Fmm2", "property": "refractive index and optical absorption", "method": {"name": "r²SCAN+rVV10 by independent particles, moved to HSE06's gap, without excitons, local fields, phonons or spin–orbit coupling", "program": "dft", "known_error": "In our tests on 54 crystals with direct gaps over 1.2 eV, it missed the refractive index measured below the gap by 3% on average, while Abbe numbers were about a quarter too high, and absorption near the edge was often only half the measured."}, "notes": ["If p, d or f levels of Po form a band edge, spin–orbit coupling mixes them, which can shrink the spread between polarisations.", "The onsets share the error of HSE06's gap. We have no test against measurement on compounds of Po or At, and in our tests on 56 of Tl, Pb or Bi, HSE06 without spin–orbit coupling missed the measured gap by 0.5 eV on average, and was usually too wide.", "Coordinates of k are in the reciprocal axes of the conventional cell.", "The remaining notes are on the crystal's structure and ground state.", "Nearly all the compounds of Po from which the hull is built are copies of like elements' compounds, so a missing competing phase is likelier than usual.", "Without spin–orbit coupling, the gap in r²SCAN+rVV10 of a compound of Pb, Bi or Po can be far wider than the real one, as it is in PbTe and Bi₂Te₃.", "With spin–orbit coupling a gap in r²SCAN+rVV10 is usually too narrow, so it needn't be nearer the real one than the gap without."], "caution": "Some of these results are doubtful; see the notes after them.", "values": {"refractive_index_at_long_wavelengths": 2.19, "electronic_permittivity": 4.82, "refractive_index_at_589_nm": 2.48, "refractive_index_at_589_nm_by_polarisation": {"along a": 2.25, "along b": 2.76, "along c": 2.39}, "birefringence_at_long_wavelengths": 0.19, "birefringence_at_589_nm": 0.512, "abbe_number": null, "onset_of_direct_absorption_at_1_per_μm_eV": 2.22, "onset_above_band_gap_eV": 0.02, "onset_of_direct_absorption_at_10_per_μm_eV": 2.98, "direct_absorption_at_589_nm_per_μm": 0, "efficiency_of_an_ideal_solar_cell_0.5_μm_thick_by_direct_absorption_percent": 17.7}, "structure": {"cell": {"a": 11.489, "b": 12.315, "c": 8.828}, "sites": [["Rb", "4a", 0, 0, 0], ["Rb", "8b", 0.25, 0.25, 0.1102], ["Ta", "4a", 0, 0, 0.5337], ["Po", "8c", 0, 0.1836, 0.3579], ["S", "8d", 0.1591, 0, 0.681]], "relaxed_in": "r²SCAN+rVV10", "starting_structure": "a guess, made by putting other elements into another crystal's structure, with its cell estimated from like compounds, by learned potentials and a fit to DFT's volumes"}, "ground_state": {"method": "r²SCAN+rVV10", "program": "dft", "energy_above_hull_meV_per_atom": 80, "magnetic_order": "none"}, "notes_on_the_results": {"notes": ["Every transition is moved up by 0.42 eV, which makes the least direct gap 2.21 eV, as in HSE06. That is also its band gap.", "The transition across r²SCAN+rVV10's least direct gap, at the zone-boundary point k = (0, 0, 1), is allowed: its Kane energy 2|p|²/m is 1.05 eV, as a mean over polarisations (0.00 along a, 3.2 along b and 0.00 along c).", "Some polarisation reaches 1 per μm at 2.21 eV, and at 2.72 eV all of them do, a spread of 0.51 eV. By axis, it is first reached at 2.72 eV along a, 2.21 eV along b and 2.60 eV along c.", "Up to 9 eV, the mean ε₂, smoothed by 0.1 eV, has peaks of 4.6 at 3.3 eV, 5.0 at 4.2 eV, 5.0 at 5.2 eV and 6.6 at 6.9 eV.", "The mean index rises by 0.2628 from 656 to 486 nm, for an Abbe number of 5.6, which doesn't count, since the crystal absorbs at or near those wavelengths.", "Sunlight (AM1.5G) offers 10.5 mA/cm² above the band gap of 2.21 eV, of which a film 500 nm thick on a mirror, with no reflection at its front, absorbs 10.1. With only the radiative loss of a perfect absorber with that gap, a film's efficiency would be 17.7%.", "Spin–orbit coupling, which is left out, narrows the least direct gap by 0.32 eV, and may move the onsets by as much. The absorption at 589 nm could then be much stronger. A solar cell's efficiency could be far from this one."]}, "run_times": {"this_property": ["HSE06 single point (8 atoms, 32 k-points): 25 s on 16 vCPUs (Intel Xeon).", "r²SCAN+rVV10 single point with independent-particle optics, 2 runs (8 atoms, 4×4×4 k-mesh): 52 s (1 k-point for the optics, 23 empty bands) and 4.3 min (58 empty bands, k·p interpolation between the k-points) on 4 vCPUs (Intel Xeon).", "Together these used 27 vCPU-minutes."]}}